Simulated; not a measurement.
{"formula": "Bi2Te3", "space_group": "R-3m", "property": "the optical frequencies, with the atoms that move in each", "method": {"name": "lattice dynamics at Γ, starting from the crystal as relaxed in LDA", "program": "our DFT code", "run_in": "LDA", "as_run": ["Our DFT code calculated the vibrations at Γ by perturbation theory in LDA, for the relaxed crystal."], "in_general": "The harmonic frequencies at the zone centre of the primitive cell are calculated in the ground state's own method and magnetic order, for a metal or an insulator. They leave out the longitudinal shift, anharmonicity and the rest of the zone, so they can't show that a crystal is stable. Against 15 or more crystals' measurements, r²SCAN's and HSE06's highest frequency was typically 2 or 3% off, more if soft. Our DFT code gives the force constants, or VASP the forces on displaced atoms, from which our own scripts take them. The scripts impose the crystal's symmetry and the acoustic sum rule, and find the modes."}, "notes": ["Our DFT code calculated the vibrations at Γ by perturbation theory in LDA, for the relaxed crystal."], "structure": {"cell": {"a": 4.349, "c": 29.971}, "sites": [["Bi", "6c", 0, 0, 0.4001], ["Te", "3a", 0, 0, 0], ["Te", "6c", 0, 0, 0.2093]], "relaxed_in": "LDA", "starting_structure": "a measured one from the Crystallography Open Database"}, "values": {"lowest_optical_vibration_at_Γ_in_cm⁻¹": 42, "highest_vibration_at_Γ_without_the_longitudinal_shift_in_cm⁻¹": 140}, "notes_on_the_results": {"notes": ["Optical vibrations at Γ in cm⁻¹, each with the element that has the largest share of its kinetic energy: 42 (×2, 72% Bi), 64 (54% Bi), 70 (×2, 57% Te), 101 (×2, 95% Te), 105 (91% Te), 113 (×2, 72% Te), 130 (61% Te), 140 (54% Te). In a polar crystal these are the transverse frequencies.", "Each element's frequency in cm⁻¹, if one of its atoms moved in every primitive cell, all in step, with the other atoms held, as a root mean square over sites and directions: Bi 75 and Te 93. The root mean square of all the frequencies at Γ, with the three acoustic ones as zero, is 86 cm⁻¹."]}, "run_times": {"this_calculation": ["Our DFT code, LDA DFPT Γ-point phonons with their ground state, 2 runs (5 atoms): 2.6 min (338 k-points) and 2.8 min (968 k-points) on 16 vCPUs (Intel Xeon)."]}}